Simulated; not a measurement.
{"fragment": "Ti(CH3C(CH2)CH3)I3", "formula": "TiC4H8I3", "face": "Al₃Ti(110)", "about": "Part of a network of reactions for the thermal atomic layer deposition of Al3Ti on itself. The slab was cut from the crystal at rev-vdW-DF2's lattice (a = 3.833, c = 8.610 Å), and is 8.1 Å thick, with its lowest 57% of atoms held and Al outermost. In rev-vdW-DF2 it had the lowest surface energy of 23 endings of 9 low-index faces that aren't polar, each in its smallest cell, at chemical potentials midway between those of the film's equilibria with its two neighbouring solids. In rev-vdW-DF2's tests of this slab with Cl, CO and an adatom, a finer k-mesh than the energies' moved an energy of adsorption by up to 0.03 eV (1.9%), a wider cell (where the site was the same) by 0.007 eV (0.5%), and more held layers by 0.07 eV (4.5%), where the percentages are of those energies' mean size.", "method": "Plane-wave PAW DFT. rev-vdW-DF2 made the structures and vibrations, from starts that learned potentials proposed, and r²SCAN+rVV10, optB88-vdW and RPBE are single points on those structures. optB88-vdW is close kin to rev-vdW-DF2, so their agreement shows little, and RPBE has no dispersion, so it binds large fragments too weakly. A star marks what is adsorbed. Each fragment is alone in its cell on a clean face, where a film that grows is crowded and rough. Energies are electronic, with no zero-point energy unless they say so. The slab is Al66Ti18, with its lowest 48 atoms held, in a cell of 1.40 nm² by 25 Å, with a dipole correction. Its k-mesh is 2×2 shifted for structures and 3×3 shifted for energies, which are extrapolated from a Gaussian smearing of 0.2 eV. Each energy had a search for lower electronic states. rev-vdW-DF2's also tested for a magnet, and the other methods have spin only where it found one. Free molecules and solids were relaxed in rev-vdW-DF2 too, in cells and meshes of their own, and each method has one cutoff for them and the slab. Atoms count as bonded within 1.22 times the sum of their covalent radii plus 0.1 Å, and hollows of different stacking aren't told apart. Wavenumbers are with the slab held still, so by the reduced mass the stretch of a bond to one of its atoms is too low, by up to about half where that atom is much the lighter.", "search": "The learned potential PET-MAD relaxed 112 starts, which were made by docking it at random sites. It then tried 96 changes to the lowest. Another learned potential relaxed 144 more starts. DFT relaxed 5 of the proposed structures.", "known_errors": ["Against 9 binding energies of H, O and small molecules on Ru, Rh and Ir, derived from measurements, the mean absolute error was 0.33 eV (29% of the mean size) in rev-vdW-DF2, 0.49 (43%) in r²SCAN+rVV10, 0.33 (29%) in optB88-vdW and 0.29 (25%) in RPBE. In rev-vdW-DF2, all of them were too strong. RPBE's error is mostly that of NH₃ and two alkanes, which it binds too weakly or not at all. In rev-vdW-DF2, 7 differences between them of over 0.2 eV (0.61 on average) were 25% off, and 100% had the right sign. So rev-vdW-DF2 missed our pass mark (0.2 eV and 25%, with differences under 50% off and 85% right in sign). Trends between faces are barely tested. No measured case had a halogen, a precursor or a large ligand, or was on Mo or a compound.", "In all 26 whole reactions that were checked against tabulated enthalpies (of metal halides, carbonyls and RuO₄), all four methods put the way from the gaseous precursor to the film too far uphill, by a mean 1.6 to 1.9 eV a molecule (47% to 57% of the mean size). Their spread doesn't show this error, and how it's shared among the steps is unknown.", "A random 75 early fragments were searched again, about three times as hard and from another seed. In rev-vdW-DF2 that found a state over 0.1 eV lower (3% of a mean formation energy) in 6 of them, by at most 0.8 eV. The larger ones among them had had about 50 to 65 starts on PET-MAD, where later ones have 112."], "first_starts_that_became_something_else_on_PET-MAD": {"Ti(CH3C(CH2)CH3)I2* + I*": 46, "TiI3* + CH3C(CH2)CH3*": 2}, "formation_energy_eV": {"reaction": "Ti(solid) + 4 CH4(g) + 3 HI(g) → Ti(CH3C(CH2)CH3)I3* + 5.5 H2(g)", "rev-vdW-DF2": -2.51, "r²SCAN+rVV10": -2.54, "optB88-vdW": -2.77, "RPBE": 0.04, "range": "2.81 eV, 143% of their mean size (0.26 eV without RPBE)", "signs": "differ, but only by RPBE's"}, "in_rev-vdW-DF2": {"bonded": "Ti to 4 Al and 1 Ti; C to 1 Al (×2); I to 1 Al (×3)", "bonds_to_the_slab_Å": {"Ti1–Al(s)": [2.74, 2.99, 3.02, 3.15], "Ti1–Ti(s)": [2.8], "C2–Al(s)": [2.12], "C5–Al(s)": [2.08], "I14–Al(s)": [2.74], "I15–Al(s)": [2.73], "I16–Al(s)": [2.72]}, "own_bonds_Å": {"Ti1–C2": 2.45, "C2–C5": 1.55, "C5–C6": 1.53, "C5–C10": 1.53, "Ti1–I14": 2.86, "Ti1–I15": 2.87, "Ti1–I16": 2.96}, "bader_charge_e": -2.08, "bader_charges_e": {"Ti1": 1.1, "C2": -0.69, "C5": -0.51, "C6": 0.01, "C10": 0.01, "I14": -0.61, "I15": -0.62, "I16": -0.64}, "work_function_eV": {"clean": 4.3, "with_it": 4.42}, "d_band_centre_of_the_bonded_atoms_when_clean_eV": 1.23, "moment_of_the_cell_μB": 0.3, "largest_move_of_a_slab_atom_Å": 0.16, "poses_and_their_eV_above_it_on_the_structures_mesh": [["Ti to 4 Al and 1 Ti; C to 1 Al (×2); I to 1 Al (×3)", 0.0], ["Ti to 4 Al and 1 Ti; C to 1 Al (×2); I to 1 Al (×3)", 0.03], ["Ti to 3 Al and 1 Ti; C to 1 Al; I to 1 Al (×3)", 0.32]], "structure_Å": "Ti1 0.00 0.00 1.56; C2 1.65 -1.71 2.12; H3 1.39 -0.95 2.90; H4 1.16 -2.63 2.49; C5 3.19 -1.94 2.11; C6 3.97 -0.83 2.82; H7 5.04 -1.09 2.88; H8 3.90 0.14 2.31; H9 3.60 -0.69 3.86; C10 3.51 -3.28 2.78; H11 2.96 -4.12 2.31; H12 4.59 -3.51 2.73; H13 3.22 -3.26 3.85; I14 1.65 2.03 2.71; I15 -1.71 -1.97 2.76; I16 -2.08 1.79 2.69; Ti(s) -0.20 0.15 -1.23; Al(s) 1.17 2.33 0.02; Al(s) -1.60 -2.01 0.03; Al(s) -1.58 2.29 0.07; Al(s) 1.16 -1.99 0.08; Al(s) 3.90 -2.00 0.16"}, "doubts": ["Some of these results are doubtful; see the notes after them."], "notes_on_the_results": {"doubts": ["It has a moment in r²SCAN+rVV10 that differs from rev-vdW-DF2's by over 2 μB, so that energy may include the slab's own magnetism.", "In DFT 2 of its 5 starts didn't stay whole, and the lowest of those became Ti(CH3C(CH2)CH3)I2* + I*, so this minimum may be a high and short-lived one, whose energy is no guide to how strongly the face binds it."]}, "run_times": ["a search for a fragment's poses with the learned potential PET-MAD (100 atoms): 752 s on 16 vCPUs (AMD EPYC).", "relaxations with a learned potential, and not DFT (100 atoms): 32 s on one shared H100.", "rev-vdW-DF2 relaxation of a slab, 6 runs (84 to 100 atoms): 22 to 699 s each on 16 vCPUs (AMD EPYC, Intel Xeon).", "rev-vdW-DF2 single point on a slab, with a search for lower electronic states, 3 runs (84 to 100 atoms): 16 to 228 s each on 16 vCPUs (AMD EPYC).", "r²SCAN+rVV10 single point on a slab, with a search for lower electronic states, 2 runs (84 to 100 atoms): 87 to 1,171 s each on 16 vCPUs (AMD EPYC).", "optB88-vdW single point on a slab, with a search for lower electronic states, 2 runs (84 to 100 atoms): 23 to 293 s each on 16 vCPUs (AMD EPYC, Intel Xeon).", "RPBE single point on a slab, with a search for lower electronic states, 2 runs (84 to 100 atoms): 21 to 114 s each on 16 vCPUs (AMD EPYC).", "rev-vdW-DF2 force constants of an adsorbate by finite differences in the DFT code, 3 runs (100 atoms): 596 to 2,304 s each on 16 vCPUs (AMD EPYC, Intel Xeon)."]}